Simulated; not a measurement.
{"formula": "NaBaFeH6", "space_group": "F-43m", "property": "Bader charges", "method": {"name": "r²SCAN, with Bader's analysis of the density", "program": "our DFT code", "known_error": "In our tests on over 100 crystals, our DFT code's and VASP's mean charges of an element differed by 0.01 e in the median, and by about 0.3 e at most, in perchlorates, where our DFT code's match a calculation with all the electrons."}, "notes": ["A Bader charge is not an oxidation state: in a salt it's usually smaller, and in an alloy it also counts how the atoms share the space.", "Our own script averages the atoms' charges, and gives any maximum of the density on a bond between two like atoms of a non-metal or metalloid to those atoms.", "The remaining notes are on the crystal's structure and ground state.", "r²SCAN can choose the wrong magnetic order, or give one to a crystal that really has none.", "r²SCAN puts the magnetic metals Cr, Fe and Co too low in energy beside many of their compounds, so this crystal's energy above the hull may be too high."], "caution": "The crystal's structure or ground state is in some doubt; see the notes after the results.", "values": {"mean_charges_e": {"Na": 0.87, "Ba": 1.46, "Fe": 0.65, "H": -0.5}, "mean_basin_volumes_Å3": {"Na": 10.3, "Ba": 25.8, "Fe": 11.3, "H": 10.7}}, "structure": {"cell": {"a": 7.645}, "sites": [["Na", "4a", 0, 0, 0], ["Ba", "4b", 0.5, 0.5, 0.5], ["Fe", "4c", 0.25, 0.25, 0.25], ["H", "24g", 0.0414, 0.25, 0.25]], "relaxed_in": "r²SCAN", "starting_structure": "a calculated one, made by putting other elements into a structure from the Materials Project or the Crystallography Open Database and relaxing it with the learned potential PET-OMat"}, "ground_state": {"method": "r²SCAN", "program": "our DFT code", "energy_above_hull_meV_per_atom": 31, "magnetic_order": "ferromagnetic", "kind_of_order_is_decided_in_this_method": false}, "notes_on_the_results": {"notes": ["The remaining notes are on the crystal's structure and ground state.", "The magnetic order is undecided, since the lowest states are too close to rank with confidence.", "The gap depends on the order: in r²SCAN and on the same k-points, another state, with opposed spins and no net moment, has a gap that is 0.17 eV wider.", "A distortion to a lower symmetry strains the crystal by up to 1.8% and shifts atoms by up to 0.03 Å, which is averaged out in the structure that is given.", "Without a U, the gap in r²SCAN of a compound with moments on an open d shell can be several times too narrow."]}, "run_times": {"this_property": ["Our DFT code, r²SCAN single point with Bader charges (18 atoms, 245 k-points, spin-polarised): 18 s on 16 vCPUs (Intel Xeon)."]}}